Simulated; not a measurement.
{"material": "monolayer PtTe₂ on ZrSiS", "family": "contacts to monolayer semiconductors", "design": {"channel": "1T-PtTe2", "contact": "ZrSiS", "face": null}, "system": "monolayer PtTe₂ on ZrSiS", "channel": "PtTe₂", "contact": "ZrSiS", "contact_structure": "ZrSiS type", "contact_face": "(001)", "method": "One unstrained sheet on a slab of the contact, relaxed in r²SCAN+rVV10 by our DFT code, with 0.1 eV of Gaussian smearing, from a structure that the learned potential PET-MAD had chosen and relaxed. The free sheet's HSE06 band edges, with spin–orbit shifts from r²SCAN in VASP, are placed by the electrostatic potential at the sheet's innermost atoms. The values are the cells' weighted mean.", "check_against_measurements": {"summary": "Against published spectra of 18 monolayers on clean conductors (such as those of Bruix et al.), hole barriers were 0.20 eV off (root mean square, and 0.64 at worst), and the change from one channel to another 0.13 eV off, while three monolayer transistors' electron barriers (Xing et al. and Liu et al.) were 0.16 to 0.63 eV under the calculated ones. The change from one contact to another is much less sure: in those spectra it was 0.23 eV off, no better than predicting no change (0.20), and in devices, mostly of thicker flakes that were calculated as one sheet, it was 0.34 eV off against 0.42, a gain that rests on one laboratory's series, with only 5 of 14 large calculated changes measured at half their size or more. One more measured contact gave no result, as its relaxation didn't settle. A later comparison, with one spectrum each of MoSSe, WSSe, PtTe₂, phosphorene, arsenene and PbI₂ (such as that of Sakano et al.), was worse: their hole barriers were 0.38 eV off (0.73 for phosphorene), and a change of channel 0.41 eV, against 0.73 for predicting none. Beyond those, only the dichalcogenides of Mo and W, PtSe₂, InSe and GaSe were compared. The other properties, the metallic compounds and most of the other contacts weren't.", "properties": {"electron barrier": {"bar": "missed, with an error of 0.23 eV in a change of contact in spectra, against 0.20 for predicting no change, though it met the bar in devices and, over all the spectra, for a change of channel", "least_change_taken_as_resolved": "0.45 eV"}, "hole barrier": {"bar": "missed, with an error of 0.23 eV in a change of contact in spectra, against 0.20 for predicting no change, though it met the bar in devices and, over all the spectra, for a change of channel", "least_change_taken_as_resolved": "0.45 eV"}}, "failed": {"a barrier's change between two contacts, against spectra": "an error in a change of 0.23 eV, against a bar of 0.40 and 0.20 for predicting no change, though it beat that against devices"}}, "limits": "This is an ideal, clean and static contact to an undoped sheet, unlike a metal that is evaporated straight onto one. The free sheet's edges are moved rigidly, which leaves out the contact's screening of the gap and the mixing of their states. Barriers read from transistors can be far lower. Only pure Fe, Co and Ni have spin, and no charge density wave is looked for, though a contact's free top layer can relax into one. The sheet can shift one thin slab's work function by up to about 0.3 eV.", "caution": "Some of these results are doubtful; see the notes after them.", "definitions": "The electron barrier is the sheet's conduction edge less the Fermi level, and the hole barrier the Fermi level less its valence edge. The spacing is between the two facing planes of atoms. The work of separation parts the two without letting either relax.", "free_sheet": {"structure": "1T", "lattice_A": [3.959, 3.959], "ionisation_energy_eV": 4.578, "electron_affinity_eV": 3.926}, "values": {"electron_barrier_eV": 0.851, "hole_barrier_eV": -0.2, "work_function_of_slab_underside_eV": 4.787, "vacuum_level_change_on_adding_sheet_eV": -0.003, "rigid_work_of_separation_J_per_m2": 0.332, "spacing_between_outer_planes_A": 3.187}, "cells": [{"contact_thickness": "2 layers", "contact_strains": [-0.0231, -0.0331], "area_A2": 95.0, "weight": 1, "values": {"electron_barrier_eV": 0.851, "hole_barrier_eV": -0.2, "work_function_of_slab_underside_eV": 4.787, "vacuum_level_change_on_adding_sheet_eV": -0.003, "rigid_work_of_separation_J_per_m2": 0.332, "spacing_between_outer_planes_A": 3.187}, "largest_force_eV_per_A": 0.003, "structure_from_learned_potential": {"cell_A": [[0.0, 6.856, 0.0], [-13.855, -3.428, 0.0], [0.0, 0.0, 34.678]], "symbols": ["Te", "Pt", "Te", "Te", "Pt", "Te", "Te", "Pt", "Te", "Te", "Pt", "Te", "Te", "Pt", "Te", "Te", "Pt", "Te", "Te", "Pt", "Te", "S", "S", "S", "S", "S", "S", "S", "S", "Zr", "Zr", "Zr", "Zr", "Zr", "Zr", "Zr", "Zr", "Si", "Si", "Si", "Si", "Si", "Si", "Si", "Si", "Si", "Si", "Si", "Si", "Si", "Si", "Si", "Si", "Zr", "Zr", "Zr", "Zr", "Zr", "Zr", "Zr", "Zr", "S", "S", "S", "S", "S", "S", "S", "S", "S", "S", "S", "S", "S", "S", "S", "S", "Zr", "Zr", "Zr", "Zr", "Zr", "Zr", "Zr", "Zr", "Si", "Si", "Si", "Si", "Si", "Si", "Si", "Si", "Si", "Si", "Si", "Si", "Si", "Si", "Si", "Si", "Zr", "Zr", "Zr", "Zr", "Zr", "Zr", "Zr", "Zr", "S", "S", "S", "S", "S", "S", "S", "S"], "positions_A": [[-20.826, 3.975, 27.659], [-20.828, 6.269, 26.249], [-18.855, 5.133, 24.807], [-16.867, 3.978, 27.665], [-16.874, 6.27, 26.251], [-14.91, 5.126, 24.832], [-18.853, 7.421, 27.667], [-18.845, 9.701, 26.232], [-16.843, 8.545, 24.847], [-12.902, 3.984, 27.678], [-12.918, 6.272, 26.255], [-10.956, 5.119, 24.851], [-14.9, 7.414, 27.676], [-14.882, 9.7, 26.249], [-12.882, 8.551, 24.837], [-8.944, 3.992, 27.671], [-8.956, 6.273, 26.238], [-6.975, 5.115, 24.852], [-10.933, 7.407, 27.672], [-10.925, 9.699, 26.256], [-8.941, 8.56, 24.812], [-0.0, -0.001, 21.763], [-3.464, -0.002, 21.766], [-6.928, -0.002, 21.768], [-10.391, -0.002, 21.766], [-0.001, 3.428, 21.763], [-3.465, 3.429, 21.76], [-6.928, 3.43, 21.76], [-10.391, 3.429, 21.762], [-1.733, 1.714, 20.758], [-5.196, 1.714, 20.763], [-8.658, 1.714, 20.763], [-12.12, 1.714, 20.758], [-1.73, 5.142, 20.749], [-5.194, 5.143, 20.742], [-8.659, -1.714, 20.743], [-12.124, -1.714, 20.751], [-1.733, 0.0, 18.564], [-5.196, 0.001, 18.564], [-8.66, 0.001, 18.564], [-12.124, -0.0, 18.564], [-1.733, 3.427, 18.564], [-5.196, 3.426, 18.564], [-8.66, 3.426, 18.564], [-12.124, 3.427, 18.565], [-0.002, 1.714, 18.567], [-3.465, 1.714, 18.568], [-6.928, 1.714, 18.569], [-10.391, 1.714, 18.569], [0.0, 5.142, 18.567], [-3.463, 5.142, 18.565], [-6.928, -1.714, 18.564], [-10.393, -1.714, 18.565], [0.0, 0.0, 16.375], [-3.464, 0.0, 16.375], [-6.928, 0.0, 16.375], [-10.391, 0.0, 16.375], [0.0, 3.428, 16.375], [-3.464, 3.428, 16.375], [-6.928, 3.428, 16.375], [-10.391, 3.428, 16.375], [-1.732, 1.714, 15.43], [-5.196, 1.714, 15.43], [-8.659, 1.714, 15.43], [-12.123, 1.714, 15.43], [-1.732, 5.142, 15.43], [-5.196, 5.142, 15.43], [-8.659, -1.714, 15.43], [-12.123, -1.714, 15.43], [0.0, 0.0, 13.346], [-3.464, 0.0, 13.346], [-6.928, 0.0, 13.346], [-10.391, 0.0, 13.346], [0.0, 3.428, 13.346], [-3.464, 3.428, 13.346], [-6.928, 3.428, 13.346], [-10.391, 3.428, 13.346], [-1.732, 1.714, 12.399], [-5.196, 1.714, 12.399], [-8.659, 1.714, 12.399], [-12.123, 1.714, 12.399], [-1.732, 5.142, 12.399], [-5.196, 5.142, 12.399], [-8.659, -1.714, 12.399], [-12.123, -1.714, 12.399], [-1.732, 0.0, 10.206], [-5.196, 0.0, 10.206], [-8.659, 0.0, 10.206], [-12.123, 0.0, 10.206], [-1.732, 3.428, 10.206], [-5.196, 3.428, 10.206], [-8.659, 3.428, 10.206], [-12.123, 3.428, 10.206], [0.0, 1.714, 10.206], [-3.464, 1.714, 10.206], [-6.928, 1.714, 10.206], [-10.391, 1.714, 10.206], [0.0, 5.142, 10.206], [-3.464, 5.142, 10.206], [-6.928, -1.714, 10.206], [-10.391, -1.714, 10.206], [0.0, 0.0, 8.015], [-3.464, 0.0, 8.015], [-6.928, 0.0, 8.015], [-10.391, 0.0, 8.015], [0.0, 3.428, 8.015], [-3.464, 3.428, 8.015], [-6.928, 3.428, 8.015], [-10.391, 3.428, 8.015], [-1.732, 1.714, 7.0], [-5.196, 1.714, 7.0], [-8.659, 1.714, 7.0], [-12.123, 1.714, 7.0], [-1.732, 5.142, 7.0], [-5.196, 5.142, 7.0], [-8.659, -1.714, 7.0], [-12.123, -1.714, 7.0]]}, "structure_after_dft": {"cell_A": [[0.0, 6.856, 0.0], [-13.855, -3.428, 0.0], [0.0, 0.0, 34.678]], "symbols": ["Te", "Pt", "Te", "Te", "Pt", "Te", "Te", "Pt", "Te", "Te", "Pt", "Te", "Te", "Pt", "Te", "Te", "Pt", "Te", "Te", "Pt", "Te", "S", "S", "S", "S", "S", "S", "S", "S", "Zr", "Zr", "Zr", "Zr", "Zr", "Zr", "Zr", "Zr", "Si", "Si", "Si", "Si", "Si", "Si", "Si", "Si", "Si", "Si", "Si", "Si", "Si", "Si", "Si", "Si", "Zr", "Zr", "Zr", "Zr", "Zr", "Zr", "Zr", "Zr", "S", "S", "S", "S", "S", "S", "S", "S", "S", "S", "S", "S", "S", "S", "S", "S", "Zr", "Zr", "Zr", "Zr", "Zr", "Zr", "Zr", "Zr", "Si", "Si", "Si", "Si", "Si", "Si", "Si", "Si", "Si", "Si", "Si", "Si", "Si", "Si", "Si", "Si", "Zr", "Zr", "Zr", "Zr", "Zr", "Zr", "Zr", "Zr", "S", "S", "S", "S", "S", "S", "S", "S"], "positions_A": [[-20.833, 3.97, 27.715], [-20.832, 6.263, 26.319], [-18.86, 5.129, 24.899], [-16.87, 3.972, 27.718], [-16.878, 6.264, 26.318], [-14.915, 5.123, 24.909], [-18.855, 7.412, 27.725], [-18.851, 9.694, 26.304], [-16.857, 8.542, 24.922], [-12.909, 3.979, 27.723], [-12.922, 6.266, 26.312], [-10.956, 5.115, 24.92], [-14.9, 7.408, 27.723], [-14.888, 9.694, 26.311], [-12.894, 8.55, 24.911], [-8.954, 3.984, 27.725], [-8.96, 6.266, 26.305], [-6.98, 5.11, 24.926], [-10.94, 7.402, 27.718], [-10.931, 9.692, 26.317], [-8.946, 8.556, 24.9], [-0.001, -0.001, 21.726], [-3.465, -0.001, 21.727], [-6.927, -0.001, 21.728], [-10.39, -0.001, 21.727], [0.001, 3.428, 21.726], [-3.464, 3.427, 21.724], [-6.927, 3.427, 21.723], [-10.391, 3.427, 21.724], [-1.735, 1.715, 20.71], [-5.197, 1.715, 20.712], [-8.658, 1.715, 20.712], [-12.12, 1.715, 20.709], [-1.729, 5.143, 20.704], [-5.195, 5.142, 20.701], [-8.661, -1.714, 20.701], [-12.126, -1.714, 20.705], [-1.732, 0.001, 18.519], [-5.196, 0.001, 18.518], [-8.659, 0.001, 18.519], [-12.123, 0.0, 18.519], [-1.732, 3.428, 18.519], [-5.196, 3.427, 18.518], [-8.659, 3.427, 18.518], [-12.123, 3.428, 18.519], [-0.0, 1.714, 18.524], [-3.464, 1.714, 18.525], [-6.928, 1.714, 18.525], [-10.391, 1.714, 18.525], [0.0, 5.142, 18.524], [-3.464, 5.142, 18.522], [-6.928, -1.714, 18.522], [-10.392, -1.714, 18.523], [0.0, 0.0, 16.316], [-3.464, 0.0, 16.316], [-6.928, 0.0, 16.316], [-10.391, 0.0, 16.316], [0.0, 3.428, 16.316], [-3.464, 3.428, 16.316], [-6.928, 3.428, 16.316], [-10.391, 3.428, 16.316], [-1.732, 1.714, 15.387], [-5.196, 1.714, 15.387], [-8.659, 1.714, 15.387], [-12.123, 1.714, 15.387], [-1.732, 5.142, 15.387], [-5.196, 5.142, 15.387], [-8.659, -1.714, 15.387], [-12.123, -1.714, 15.387], [0.0, 0.0, 13.346], [-3.464, 0.0, 13.346], [-6.928, 0.0, 13.346], [-10.391, 0.0, 13.346], [0.0, 3.428, 13.346], [-3.464, 3.428, 13.346], [-6.928, 3.428, 13.346], [-10.391, 3.428, 13.346], [-1.732, 1.714, 12.417], [-5.196, 1.714, 12.417], [-8.659, 1.714, 12.417], [-12.123, 1.714, 12.417], [-1.732, 5.142, 12.417], [-5.196, 5.142, 12.417], [-8.659, -1.714, 12.417], [-12.123, -1.714, 12.417], [-1.732, 0.0, 10.212], [-5.196, 0.0, 10.212], [-8.659, 0.0, 10.212], [-12.123, 0.0, 10.212], [-1.732, 3.428, 10.212], [-5.196, 3.428, 10.212], [-8.659, 3.428, 10.212], [-12.123, 3.428, 10.212], [0.0, 1.714, 10.212], [-3.464, 1.714, 10.212], [-6.928, 1.714, 10.212], [-10.391, 1.714, 10.212], [0.0, 5.142, 10.212], [-3.464, 5.142, 10.212], [-6.928, -1.714, 10.212], [-10.391, -1.714, 10.212], [0.0, 0.0, 8.026], [-3.464, 0.0, 8.026], [-6.928, 0.0, 8.026], [-10.391, 0.0, 8.026], [0.0, 3.428, 8.026], [-3.464, 3.428, 8.026], [-6.928, 3.428, 8.026], [-10.391, 3.428, 8.026], [-1.732, 1.714, 6.999], [-5.196, 1.714, 6.999], [-8.659, 1.714, 6.999], [-12.123, 1.714, 6.999], [-1.732, 5.142, 6.999], [-5.196, 5.142, 6.999], [-8.659, -1.714, 6.999], [-12.123, -1.714, 6.999]]}}], "notes_on_the_results": {"notes": ["a negative hole barrier means that there is none, and its size is overstated, by up to 0.33 eV, since in the slab's own method, which has no spin–orbit coupling, that band begins to fill so much later"]}, "run_times": ["starting structure from the learned potential PET-MAD (117 atoms): 60 s on 16 vCPUs (AMD EPYC).", "r²SCAN+rVV10 relaxation in our DFT code (117 atoms): 1,047 s on 60 vCPUs (Intel Xeon).", "r²SCAN+rVV10 single point in our DFT code (117 atoms): 124 s on 60 vCPUs (Intel Xeon).", "r²SCAN+rVV10 single points on the whole and its two parts in our DFT code (117 atoms): 357 s on 60 vCPUs (Intel Xeon)."]}